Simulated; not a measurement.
{"formula": "La4Si2O7Se3", "space_group": "I4_1/amd", "property": "point defect", "of": {"defect": "V on La's site", "site": ["La", "16h", 0, 0.0094, 0.3343]}, "method": {"name": "HSE06 supercell at one k-point, with the atoms held where r²SCAN left them after a search in PBEsol, and corrected for its size", "program": "VASP 6.6.1, with our DFT code for the band gap and the permittivities, and pydefect 0.10.1 for the correction", "known_error": "Twelve levels of V to Ni in five semiconductors, none an oxide or halide, lay 0.2 eV too near the valence band on average and up to 0.75."}, "notes": ["VASP then ran HSE06 on five of the defect's structures and on the perfect cell, with the atoms held. Those are the states that were stable in r²SCAN or might become so, with any other spin that lay lowest in PBEsol but that neither of the two could hold, and the hybrid hasn't tested any other charge. The valence-band top is the perfect cell's highest level, moved by r²SCAN's step from its k-point to the true top, and the gap of 3.3 eV is HSE06's by our DFT code.", "Only the nearest neighbours are listed, so longer bonds may be left out.", "The remaining notes are on the crystal's structure and ground state.", "The gap in r²SCAN is typically 20 to 30% too narrow, by our tests."], "caution": "Some of these results are doubtful; see the notes after them.", "values": {"host_band_gap_eV": 3.33, "stable_charges": [0, -1, -2], "transition_levels": [{"charges": "0/-1", "above_valence_band_eV": 0.88, "below_conduction_band_eV": 2.45}, {"charges": "-1/-2", "above_valence_band_eV": 3.31, "below_conduction_band_eV": 0.02}]}, "structure": {"origin_choice": 2, "cell": {"a": 12.307, "c": 14.75}, "sites": [["La", "16g", 0.1719, 0.4219, 0.875], ["La", "16h", 0, 0.0094, 0.3343], ["Si", "16h", 0, 0.1266, 0.0944], ["O", "8e", 0, 0.25, 0.1376], ["O", "16h", 0, 0.0274, 0.1698], ["O", "32i", 0.1155, 0.1098, 0.0421], ["Se", "4a", 0, 0.75, 0.125], ["Se", "4b", 0, 0.25, 0.375], ["Se", "16f", 0.3529, 0, 0]], "relaxed_in": "r²SCAN", "starting_structure": "a calculated one from the Materials Project"}, "ground_state": {"method": "r²SCAN", "program": "our DFT code", "energy_above_hull_meV_per_atom": 0, "magnetic_order": "none"}, "notes_on_the_results": {"notes": ["Charges from +2 to −2 were calculated, in a supercell of 64 atoms whose images lie 11.4 Å apart. There, at one mean-value k-point, away from Γ, VASP relaxed 33 defect structures with PBEsol, and then, with r²SCAN, the best at each charge that the defect held. A relaxation stops, often at its first step in the second functional, once it is predicted to gain under 4 meV more in the first or 8 meV in the second, and that gain is counted. One that runs out of steps may have up to 50 meV left. The size correction (after Kumagai and Oba) uses a static permittivity of 17.6 to 18.1 by axis. Of two sites it is on the one that is lowest at a charge of +2, by 0.34 eV in PBEsol. Its other charges were started only there, and on another site its levels may differ.", "As the Fermi level rises through the gap, the defect's charge goes from 0 to −1, then −2. (0/−1) lies 0.88 eV above the valence-band top and 2.45 eV below the conduction-band bottom. (−1/−2) lies 3.31 eV above the valence-band top and 0.02 eV below the conduction-band bottom. No positive state was found to be stable in the gap (though the crossing (+1/0) lies only 0.08 eV inside the valence band).", "Counting from the valence-band top, the study from r²SCAN's energies, in the same gap, has (+1/0) at 0.24 eV; (0/−1) at 1.05 eV; (−1/−2) at 3.08 eV.", "At a charge of 0, with two unpaired electrons and 93% of the atoms' spin on one V, it has 2 O at 2.05 to 2.18 Å and 3 Se at 2.49 to 2.68 Å, where La had 3 O at 2.44 to 2.55 Å and 3 Se at 3.04 Å (of which 1 O is now 3.71 Å away and 1 Se is now 3.83 Å away), and lies 1.0 Å off the site. At a charge of −1, with three unpaired electrons and 98% of the atoms' spin on one V, it has 2 O at 2.18 to 2.23 Å and 3 Se at 2.65 to 2.73 Å, where La had 3 O at 2.44 to 2.55 Å and 3 Se at 3.04 Å (of which 1 O is now 3.69 Å away and 1 Se is now 3.82 Å away), and lies 1.0 Å off the site. At a charge of −2, with four unpaired electrons and 94% of the atoms' spin on one V, it has 2 O at 2.26 to 2.30 Å and 3 Se at 2.74 to 2.85 Å, where La had 3 O at 2.44 to 2.55 Å and 3 Se at 3.04 Å (of which 1 O is now 3.77 Å away and 1 Se is now 3.83 Å away), and lies 0.9 Å off the site.", "Where V has a partly filled d or f shell, its levels are less sure, since its structures and spins come from semilocal functionals, and a hybrid too can misplace such a shell. Much of the conduction-band bottom lies on La, whose 4f levels r²SCAN misplaces, so the defect's levels are less sure than usual. That near the conduction-band bottom, and at so high a charge, (−1/−2) may not lie in the gap at all, given the error of the correction for the cell's size.", "In r²SCAN another spin lay about as low at a charge of +1. The hybrid may not have been run with that spin, so such a charge may be more stable than it seems here.", "HSE06 often makes so wide a gap too narrow, by a few tenths of an eV or, in the widest, by over 2 eV, so levels may lie further from one edge or both than is given, and one just inside the true gap may be missed."]}, "run_times": {"this_property": ["Our DFT code, r²SCAN single point (64 atoms, 2×2×2 k-mesh): 23 s on 4 vCPUs (AMD EPYC).", "Our DFT code, HSE06 single point with band energies (64 atoms, 2×2×2 k-mesh, bands at 1 k-point): 14 min on 32 vCPUs (AMD EPYC).", "Our DFT code, r²SCAN single point with band energies (64 atoms, 16 k-points, bands at 4 k-points): 23 s on 16 vCPUs (AMD EPYC).", "Our DFT code, r²SCAN DFPT Γ-point phonons, permittivity and Born charges with their ground state (64 atoms, 16 k-points, further k-points of its own for the field's response): 5.2 min on 16 vCPUs (AMD EPYC).", "pydefect, finite-size charge corrections, 34 runs: 2 to 3 s each on 4 vCPUs (AMD EPYC), summing to 81 s.", "Its runs, timed or not, include those on the perfect crystal, and the semilocal search for the defect's structures."]}}